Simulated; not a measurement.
{"formula": "SrRu2O6", "space_group": "P-31m", "property": "barrier to an ion's migration", "of": {"ion": "Sr", "charge": 2, "mechanism": "vacancy", "path": "the easiest"}, "method": {"name": "r²SCAN in a supercell, on paths from nudged elastic bands in the learned potential PET-OMat", "program": "The DFT code, with UPET 0.3.1 and ASE 3.30 for the paths"}, "notes": ["The barrier is the least energy, above the lowest form of one isolated vacancy, at which the hops that were found join into an endless path. The energy to make the vacancy, its binding to other defects, and zero-point motion are left out.", "The supercell has 54 atoms and repeats every 9.0 Å, with the crystal's lattice held. The vacancy is made by removing Sr²⁺, against a uniform background charge, so no polaron goes with it.", "The potential's own values and the size corrections come from structures that the learned potential PET-OMat relaxed and DFT didn't. The potential was trained on PBE, and has no notion of charge.", "Each energy has its own size correction, for the strain between the defect and its periodic copies, which the potential finds in a cell of 324 atoms. By a sum over point charges, the charge's interaction with its copies makes the barrier too high by about 2.7 eV divided by the static permittivity, which wasn't calculated.", "The search follows a limited number of forms and hops, and can miss a lower path.", "Fixed settings of the search for hops, unless a run says otherwise: BFGS relaxes the defect's forms to 0.015 eV/Å or for 150 steps, whichever comes first. A band starts with 5 to 9 images between its ends, and has springs of 1 eV/Å² and the improved tangent. FIRE moves it to 0.3 eV/Å or for 25 steps, and then, with its top image climbing and looser limits for the others, to 0.04 eV/Å or for 80 steps. A band that passes a resting place is split there. A top image that hasn't settled is then moved on its own, by BFGS. A hop is given up if its ends relax to other places, if over 0.12 eV/Å is left on its top image, or if an atom jumps over 2.2 Å between images. In a larger cell BFGS relaxes each form and saddle to 0.01 eV/Å or for 110 steps, with a saddle kept from moving along its band. Any band still running 120 minutes into the search is stopped, and so is any relaxation at 180 minutes.", "Fixed settings of DFT's correction of a hop: it takes up to 10 quasi-Newton steps, which start from the potential's force constants and move no atom over 0.2 Å. They end once the next is predicted to change the energy by under 0.02 eV, or 0.06 after the last that is allowed, and that change is added. A saddle whose first forces reach 0.15 eV/Å (rms) is also tested by a step off it, if any step is left.", "The remaining notes are on the crystal's structure and ground state.", "r²SCAN can choose the wrong magnetic order, or give one to a crystal that really has none."], "caution": "Some of these results are doubtful; see the notes after them.", "structure": {"cell": {"a": 5.216, "c": 5.255}, "sites": [["Sr", "1a", 0, 0, 0], ["Ru", "2d", "1/3", "2/3", 0.5], ["O", "6k", 0.379, 0, 0.2999]], "relaxed_in": "r²SCAN", "starting_structure": "a calculated one from the Materials Project"}, "values": {"barrier_eV": 2.14, "path_crosses_the_crystal": "in the ab plane", "hops_calculated_in_DFT": [{"between": "two Sr sites", "length_Å": 5.22, "direction": "along a", "saddle_above_the_lowest_form_eV": 2.14}], "neighbours_of_the_moving_ion": {"at_the_limiting_saddle": "3 O at 2.26 to 2.34 Å, 4 more O at 2.67 to 3.00 Å and 3 Ru at 3.08 to 3.54 Å", "nearest_other_atom_there": "O at 3.48 Å", "nearest_O_there_had_they_not_moved": "1.74 to 2.24 Å", "nearest_O_when_it_is_on_its_lattice_site": "6 at 2.53 Å"}, "size_correction_in_the_barrier_eV": -0.2, "by_the_learned_potential_alone": {"barrier_eV": 1.8, "energies_along_the_limiting_hop_without_size_correction_eV": [0.0, 0.3, 1.04, 1.71, 2.01, 1.99, 2.0, 1.73, 1.08, 0.3, 0.0], "limiting_hop_bows_by_Å": 0.8}}, "ground_state": {"method": "r²SCAN", "program": "dft", "energy_above_hull_meV_per_atom": 0, "magnetic_order": "antiferromagnetic"}, "notes_on_the_results": {"notes": ["The supercell's net moment is 0.0 μB with the vacancy at rest, and 0.0 at the saddle. Each was started from one pattern of spins, and other states of the spins or orbitals, which weren't searched, could shift the barrier.", "On the potential's vacancy and saddle, r²SCAN found forces of 0.26 eV/Å (rms). Relaxing them in r²SCAN moved atoms by up to 0.07 Å. That took 1 step for the vacancy and 2 steps for the saddle.", "Joining hops into one network in all three directions takes 3.32 eV, by a calculation that rests partly on structures which only the potential relaxed.", "To the potential this lattice is squeezed, with a mean pressure of 3.5 GPa, which can shift its own values. PET-OMat takes no spins as input, and learned mostly from parallel ones.", "In the supercell the potential has 2.01 eV for the saddle that limits its own easiest path, and on the same structures, with no atom moved, a second potential, MACE-MPA-0, has 1.83 eV.", "The remaining notes are on the crystal's structure and ground state.", "Without a U, the gap in r²SCAN of a compound with moments on an open d shell can be several times too narrow.", "The ground state leaves out spin–orbit coupling, which is strong on Ru, and can change or remove the moments, and with them the order and any gap."]}, "run_times": {"this_property": ["The learned potential PET-OMat, relaxations and nudged elastic bands for a vacancy's hops (53 atoms, at least 2 paths, minima and saddles relaxed again with 323 atoms): 2.8 min on 16 vCPUs (AMD EPYC).", "The learned potential PET-OMat, finite-difference Hessian to precondition DFT's steps, 2 runs (53 atoms): 33 to 37 s each on 4 vCPUs (AMD EPYC).", "r²SCAN single point, 6 runs (53 atoms, 1 k-point, spin-polarised, charged cell): 25 to 30 s each on 4 vCPUs (AMD EPYC), summing to 2.8 min.", "Together these used 61 vCPU-minutes."]}}